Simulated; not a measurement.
{"formula": "Sc2GaP", "space_group": "Cmcm", "property": "Bader charges", "method": {"name": "r²SCAN, with Bader's analysis of the density", "program": "our DFT code", "known_error": "In our tests on over 100 crystals, our DFT code's and VASP's mean charges of an element differed by 0.01 e in the median, and by about 0.3 e at most, in perchlorates, where our DFT code's match a calculation with all the electrons."}, "notes": ["Sites are numbered by element in the order of the structure's list, and are given only where an element's atoms differ by 0.05 e or more.", "A Bader charge is not an oxidation state: in a salt it's usually smaller, and in an alloy it also counts how the atoms share the space.", "Our own script averages the atoms' charges, and gives any maximum of the density on a bond between two like atoms of a non-metal or metalloid to those atoms.", "Electrons between the atoms, as in an electride, count as an atom's unless the density has a maximum there."], "values": {"mean_charges_e": {"Sc": 1.61, "Ga": -1.36, "P": -1.86}, "charges_of_unlike_sites_e": {"Sc1": 1.53, "Sc2": 1.69}, "mean_basin_volumes_Å3": {"Sc": 11.6, "Ga": 25.6, "P": 29.1}}, "structure": {"cell": {"a": 3.861, "b": 21.032, "c": 3.836}, "sites": [["Sc", "4c", 0, 0.0676, 0.25], ["Sc", "4c", 0, 0.3125, 0.25], ["Ga", "4c", 0, 0.4612, 0.25], ["P", "4c", 0, 0.1885, 0.25]], "relaxed_in": "r²SCAN", "starting_structure": "a calculated one from the Alexandria database"}, "ground_state": {"method": "r²SCAN", "program": "our DFT code", "energy_above_hull_meV_per_atom": 8, "magnetic_order": "none"}, "run_times": {"this_property": ["Our DFT code, r²SCAN single point with Bader charges (8 atoms, 640 k-points): 24 s on 4 vCPUs (AMD EPYC)."]}}